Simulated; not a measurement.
{"material": "amorphous Hf₅₀Al₃₉Si₁₁ oxynitride with 13% N", "nominal_atomic_percent": {"Al": 14.47, "Hf": 18.55, "N": 8.18, "O": 54.72, "Si": 4.08}, "how_its_cells_were_made": "The learned potential PET-MAD-S 1.6 cooled 6 melts of about 97 atoms (starting temperature 3900 to 4400 K) at 87 to 97 K/ps, with its pressure corrected to DFT's, to 45% of their starting temperature, and then to 300 K in a few ps. VASP, in r²SCAN+rVV10 without spin, then relaxed each glass's atoms and volume at 0 K. Springs kept the hot anions from pairing. So fast a quench leaves more disorder than a real glass has, and the composition may really crystallise or unmix.", "cell": "Number 1 of 6. One cell's values scatter about the glass's.", "atoms_in_the_cell": {"Al": 14, "Hf": 18, "N": 8, "O": 53, "Si": 4}, "structure": {"method": "A learned potential's quench, last relaxed in r²SCAN+rVV10 by our DFT code.", "cubic_cell_side_angstrom": 10.612, "positions_angstrom": {"Al": [[9.09, 0.55, 5.81], [10.17, 0.54, 9.07], [0.5, 0.55, 3.91], [0.36, 2.56, 2.3], [3.43, 4.31, 0.93], [9.04, 7.63, 0.55], [7.13, 5.49, 7.18], [5.19, 7.73, 3.49], [2.25, 9.25, 9.45], [6.01, 4.87, 3.69], [0.9, 3.53, 10.08], [2.86, 7.09, 1.43], [1.34, 10.54, 6.91], [3.54, 6.17, 5.43]], "Hf": [[5.69, 8.65, 0.41], [5.17, 8.06, 7.8], [5.21, 0.22, 2.73], [4.13, 0.58, 7.18], [8.66, 4.49, 2.3], [5.57, 3.28, 8.43], [2.23, 3.29, 6.99], [8.69, 2.57, 10.55], [3.02, 5.94, 8.8], [6.32, 5.6, 0.15], [6.54, 2.42, 5.38], [8.58, 7.65, 5.73], [9.57, 4.0, 5.21], [1.01, 9.6, 1.58], [7.26, 0.46, 8.54], [8.66, 0.19, 2.12], [3.48, 1.28, 0.21], [3.29, 3.07, 3.92]], "N": [[3.88, 6.72, 7.12], [6.46, 0.61, 4.33], [0.06, 0.82, 1.87], [4.37, 9.39, 3.8], [6.04, 1.49, 7.18], [0.65, 9.76, 8.5], [1.64, 9.81, 3.46], [4.71, 7.35, 1.73]], "O": [[8.1, 4.48, 0.28], [5.07, 6.17, 4.41], [2.35, 8.45, 0.42], [9.26, 0.2, 4.0], [3.28, 4.55, 2.61], [2.69, 9.89, 5.98], [6.72, 5.03, 8.82], [9.72, 7.74, 4.11], [1.63, 7.47, 8.66], [2.71, 5.76, 0.26], [9.64, 9.04, 1.42], [10.4, 5.3, 3.77], [4.59, 10.33, 0.74], [3.79, 4.14, 8.07], [2.32, 3.01, 0.38], [3.95, 1.74, 2.24], [4.93, 4.08, 0.01], [10.47, 2.25, 9.44], [9.68, 3.05, 3.39], [8.0, 2.11, 1.7], [1.48, 2.17, 3.65], [10.45, 3.68, 0.98], [9.06, 0.59, 7.67], [6.75, 8.29, 4.37], [6.22, 4.1, 6.59], [2.13, 1.33, 7.66], [2.85, 4.52, 5.38], [1.23, 7.25, 2.32], [4.91, 7.05, 9.62], [5.33, 3.3, 3.98], [9.79, 7.62, 9.61], [6.67, 5.22, 2.13], [7.05, 2.26, 9.48], [3.69, 9.54, 8.48], [10.06, 7.91, 6.97], [4.35, 1.63, 9.07], [6.88, 7.23, 7.0], [2.71, 7.51, 4.65], [7.65, 4.36, 4.19], [3.65, 2.07, 5.78], [1.93, 0.16, 10.55], [1.44, 4.48, 8.71], [5.38, 9.6, 6.38], [0.26, 0.5, 5.72], [8.51, 2.27, 5.72], [8.67, 5.59, 6.27], [9.42, 6.4, 1.81], [0.42, 3.48, 6.33], [7.33, 7.4, 0.33], [8.76, 0.43, 10.19], [6.35, 9.42, 9.14], [6.81, 9.82, 1.78], [7.94, 9.7, 6.03]], "Si": [[10.49, 6.76, 3.07], [6.48, 9.73, 5.16], [0.12, 8.1, 8.41], [2.81, 9.12, 4.48]]}}, "density": {"method": "The volume that VASP's r²SCAN+rVV10 gave after the learned potential's quench.", "known_error": "It was 4% from the measured density (root mean square) in 45 oxide glasses and dense films.", "g_per_cm3": 6.48}, "thermal_conductivity": {"method": "Calculated by the harmonic theory of Allen and Feldman, in r²SCAN+rVV10 without spin, by our plane-wave PAW DFT code. That relaxed the cell's atoms again at its volume, to 0.003 eV/Å, and found its force constants by perturbation theory, at 500 eV and Γ. They were interpolated to 4×4×4 wavevectors, with the long-ranged forces of the Born charges. A mode's diffusivity sums its couplings to the others by the heat flux, and we gave that sum's delta function a Gaussian's standard deviation of 1.4 meV, which is four spacings of the lower half of the modes. The modes have Bose–Einstein statistics, and the structure is frozen at every temperature. Anharmonicity, the long free paths of sound waves, any electrons' heat and a film's interfaces are left out.", "known_error": "It usually reads low, and it failed its check on films. For about 55 bulk oxide glasses at room temperature, it gave a median 0.8 of the measured value, and 0.65 to 1.1 for eight in ten. About a quarter of those were measured as diffusivities, which we multiplied by our own heat capacities. For 19 oxide and nitride films the median was 0.8 too, but that range was 0.5 to 1.6, and it predicted the changes between one laboratory's films no better than assuming none. In–Zn and In–Ga–Zn oxides read 0.45 to 0.75, and no oxide of Hf or Zr could be checked. Other temperatures are nearly unchecked, and the cold values can be much lower still, as Si₃N₄'s was at 100 K.", "at_300_k_w_per_m_k": 0.798, "along_x_y_and_z_at_300_k_w_per_m_k": [0.774, 0.783, 0.838], "by_temperature_w_per_m_k": {"100 K": 0.352, "150 K": 0.512, "200 K": 0.636, "250 K": 0.729, "300 K": 0.798, "400 K": 0.889, "500 K": 0.941, "600 K": 0.973}}, "dielectric_response": {"method": "Perturbation theory in r²SCAN+rVV10 by our DFT code, on a shifted 2×2×2 mesh, with the ions' part from the harmonic modes at Γ. One soft mode can dominate that part in a cell.", "known_error": "These weren't themselves checked against measurements. In 356 oxide cells both constants were a median 2% above those of a method in VASP, whose static constant erred by about 25% against measured oxides. That one was 1.6 to 1.8 times too high for five of nine films with much La or Zr, and only 0.4 to 0.6 of the four highest measured constants, those of Nb₂O₅, SrTa₂O₆, LaLuO₃ and a bismuth borate.", "electronic_dielectric_constant": 3.75, "static_dielectric_constant": 12.7, "mean_born_charges_e": {"Al": 2.89, "Hf": 4.66, "N": -2.61, "O": -2.22, "Si": 3.5}}, "run_times": ["r²SCAN+rVV10 relaxation, perturbation theory with a field and Allen–Feldman sums in our DFT code (97 atoms): 577 s on 16 vCPUs (AMD EPYC)."]}